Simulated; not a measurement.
{"step": "hfac* + N2H4* → Hhfac* + NH2NH*", "abbreviations": {"Hhfac": "hexafluoroacetylacetone (enol), C5H2O2F6", "hfac": "hexafluoroacetylacetonate, C5HO2F6"}, "face": "Ir(100)", "about": "Part of a network of reactions for the thermal atomic layer deposition of Ir on itself. The slab was cut from the crystal at rev-vdW-DF2's lattice (a = 3.859 Å), and is 7.7 Å thick, with its lowest 60% of atoms held. In rev-vdW-DF2 its surface energy is 22% above that of the lowest face that was tried, (111). In rev-vdW-DF2's tests of this slab with Cl, CO and an adatom, a finer k-mesh than the energies' moved an energy of adsorption by up to 0.009 eV (0.5%), a wider cell (where the site was the same) by 0.02 eV (0.9%), and more held layers by 0.06 eV (3.3%), where the percentages are of those energies' mean size. This face is as it was cut. A real clean Ir(100) takes on a denser, nearly hexagonal top layer, which many adsorbates undo, and which wasn't calculated.", "method": "Plane-wave PAW DFT in our DFT code. rev-vdW-DF2 made the structures and vibrations, from starts that learned potentials proposed, and r²SCAN+rVV10, optB88-vdW and RPBE are single points on those structures. optB88-vdW is close kin to rev-vdW-DF2, so their agreement shows little, and RPBE has no dispersion, so it binds large fragments too weakly. A star marks what is adsorbed. Each fragment is alone in its cell on a clean face, where a film that grows is crowded and rough. Energies are electronic, with no zero-point energy unless they say so. The slab is Ir125, with its lowest 75 atoms held, in a cell of 1.86 nm² by 25 Å, with a dipole correction. Its k-mesh is 2×2 shifted for structures and 3×3 shifted for energies, which are extrapolated from a Gaussian smearing of 0.2 eV. Each energy had a search for lower electronic states. rev-vdW-DF2's also tested for a magnet, and the other methods have spin only where it found one. Wavenumbers are with the slab held still, so by the reduced mass the stretch of a bond to one of its atoms is too low, by up to about half where that atom is much the lighter. Reactants and products are each at their lowest found, and apart, from runs that aren't among those timed here. Atoms count as bonded within 1.22 times the sum of their covalent radii plus 0.1 Å, and hollows of different stacking aren't told apart.", "search": "The learned potential PET-MAD began 18 scans and 40 guesses with the bonds half made, and refined the lowest, which it also tried at 24 other places. Another learned potential climbed from 32 copies of the lowest tops. DFT tried 2 of the lowest paths, and a lower one may exist. Moves between sites and conformers are taken to be faster than the step. One calculator jumped between all these structures, which is the likely cause of any warning on its trajectory's energy.", "known_errors": ["Against 15 barriers of small molecules on Ru, Rh, Ir and NiAl, derived from measurements (three are those of functionals that match molecular beams, one of them RPBE), the mean absolute error was 0.41 eV (46% of the mean size) in rev-vdW-DF2, 0.50 (55%) in r²SCAN+rVV10, 0.35 (39%) in optB88-vdW and 0.16 (18%) in RPBE. On average rev-vdW-DF2 put the 7 from the gas 0.56 eV (77%) too low, the 5 splittings on the surface 0.29 eV (31%) too low and the 3 recombinations 0.28 eV (22%) too high. In rev-vdW-DF2, 29 differences between them of over 0.2 eV (0.87 on average) were 58% off, and 86% had the right sign. So rev-vdW-DF2 missed our pass mark (0.2 eV and 25%, with differences under 50% off and 85% right in sign). RPBE met it. Trends between faces are barely tested. No measured case had a halogen, a precursor or a large ligand, or was on Mo or a silicide.", "A random 162 steps were searched again on PET-MAD alone, about three times as hard and from another seed. In rev-vdW-DF2 its top was over 0.1 eV lower (about 14% of a typical barrier) in 24, and that much higher in 11. Only 10 of the lower ones were converged saddles that lead to the products, and those were at most 0.5 eV lower.", "As a test of the program alone, VASP made r²SCAN+rVV10 single points on the same structures for 1099 steps of smaller fragments without spin. Its barriers differed from our DFT code's by a mean 0.004 eV (0.6% of their mean size), and by at most 0.03."], "outcome": "The top is a saddle that was converged on DFT's forces, with a negative curvature along its mode. DFT relaxations from its two sides gave the structures before and after it. Those could stop at 0.05 eV/Å, so either may be a shelf and no true minimum.", "top_above_the_reactants_eV": {"rev-vdW-DF2": 0.35, "r²SCAN+rVV10": 0.36, "optB88-vdW": 0.35, "RPBE": 0.59, "range": "0.24 eV, 58% of their mean size (0.01 eV without RPBE)"}, "reaction_energy_eV": {"rev-vdW-DF2": -0.25, "r²SCAN+rVV10": -0.28, "optB88-vdW": -0.23, "RPBE": -0.07, "range": "0.21 eV, 101% of their mean size (0.05 eV without RPBE)", "signs": "agree"}, "rates": {"about": "By transition-state theory, at kT/h over the highest in free energy of the top and the two sides, with no tunnelling, diffusion or count of equivalent paths. Where two fragments meet, a constant is per site, and is to be multiplied by both coverages. The adsorbate's atoms vibrate harmonically on a rigid slab, with imaginary modes and those under 50 cm⁻¹ raised to that, which understates the entropy of what is loosely bound.", "°C": [200, 300, 400], "forward": {"rev-vdW-DF2_zero_point_change_to_the_top_eV": -0.13, "rev-vdW-DF2_prefactor_over_the_top_at_300_°C_per_s": "1.9e+12", "log10_rate_constant_per_s": {"rev-vdW-DF2": [9.9, 10.3, 10.6], "r²SCAN+rVV10": [9.8, 10.3, 10.6], "optB88-vdW": [9.9, 10.3, 10.6], "RPBE": [7.4, 8.2, 8.9], "range": [2.5, 2.1, 1.7], "range_without_RPBE": [0.1, 0.0, 0.0]}}, "backward": {"rev-vdW-DF2_zero_point_change_to_the_top_eV": -0.11, "rev-vdW-DF2_prefactor_over_the_top_at_300_°C_per_s": "1.0e+13", "log10_rate_constant_per_s": {"rev-vdW-DF2": [7.7, 8.6, 9.3], "r²SCAN+rVV10": [7.3, 8.3, 9.1], "optB88-vdW": [7.9, 8.9, 9.5], "RPBE": [7.0, 8.1, 8.9], "range": [0.9, 0.8, 0.6], "range_without_RPBE": [0.6, 0.6, 0.4]}}}, "in_rev-vdW-DF2": {"apart": {"hfac*": "O to 1 Ir (×2); C to 1 Ir (×2); C to 2 Ir", "N2H4*": "N to 1 Ir (×2)", "NH2NH*": "N to 2 Ir; N to 1 Ir", "Hhfac*": "O to 1 Ir (×2); C to 1 Ir (×2); C to 2 Ir"}, "along_the_path": {"before": {"eV_against_the_top_on_the_structures_mesh": -0.21, "parting_N18–H20_Å": 1.06, "forming_O6–H20_Å": 1.76, "bonded": "O to 2 Ir; C to 1 Ir (×3); O to 1 Ir; N to 1 Ir (×2)"}, "top": {"eV_against_the_top_on_the_structures_mesh": 0.0, "parting_N18–H20_Å": 1.37, "forming_O6–H20_Å": 1.17, "bonded": "O to 2 Ir; C to 1 Ir (×3); O to 1 Ir; N to 1 Ir (×2)"}, "after": {"eV_against_the_top_on_the_structures_mesh": -0.03, "parting_N18–H20_Å": 1.64, "forming_O6–H20_Å": 1.04, "bonded": "O to 2 Ir; C to 1 Ir (×3); O to 1 Ir; N to 1 Ir (×2)"}}, "at_the_top": {"bonds_to_the_slab_Å": {"O1–Ir(s)": [2.14, 2.3], "C2–Ir(s)": [2.31], "C3–Ir(s)": [2.15], "C5–Ir(s)": [2.09], "O6–Ir(s)": [2.14], "N15–Ir(s)": [2.16], "N18–Ir(s)": [2.08]}, "own_bonds_Å": {"O1–C2": 1.36, "C2–C3": 1.45, "C3–C5": 1.5, "C5–O6": 1.44, "C5–C7": 1.54, "C7–F8": 1.35, "C7–F9": 1.37, "C7–F10": 1.35, "C2–C11": 1.55, "C11–F12": 1.35, "C11–F13": 1.34, "C11–F14": 1.36, "N15–N18": 1.46, "O6–H20": 1.17}, "bader_charge_e": -0.95, "bader_charges_e": {"O1": -0.97, "C2": 0.51, "C3": -0.08, "C5": 0.37, "O6": -0.99, "C7": 1.75, "F8": -0.63, "F9": -0.62, "F10": -0.64, "C11": 1.77, "F12": -0.64, "F13": -0.64, "F14": -0.61, "N15": -0.66, "N18": -0.69}, "work_function_eV": {"clean": 5.81, "with_it": 5.32}, "d_band_centre_of_the_bonded_atoms_when_clean_eV": -2.03, "largest_move_of_a_slab_atom_Å": 0.16, "wavenumbers_cm-1": "747i 45 57 65 70 74 85 124 131 157 188 207 235 239 267 299 339 374 390 399 425 446 474 498 510 513 539 552 581 587 630 663 693 702 761 776 812 884 917 935 972 1052 1067 1072 1105 1117 1132 1172 1179 1197 1244 1276 1353 1389 1541 1590 2985 3297 3346 3386", "structure_Å": "O1 0.00 0.00 1.70; C2 -0.72 -1.12 2.02; C3 -0.27 -2.50 2.09; H4 -0.90 -3.09 2.77; C5 1.14 -2.99 1.98; O6 1.19 -4.43 2.04; C7 2.05 -2.51 3.12; F8 2.11 -1.16 3.19; F9 1.55 -2.94 4.31; F10 3.31 -2.98 3.02; C11 -1.77 -0.78 3.10; F12 -2.74 -1.72 3.18; F13 -2.36 0.42 2.93; F14 -1.14 -0.74 4.30; N15 -1.04 -7.08 2.10; H16 -0.17 -7.41 2.53; H17 -1.84 -7.41 2.65; N18 -1.02 -5.62 2.04; H19 -1.81 -5.28 2.59; H20 0.17 -4.97 2.22; Ir(s) -1.28 0.42 0.04; Ir(s) 1.58 0.35 0.06; Ir(s) -1.22 -2.38 0.15; Ir(s) 1.58 -2.39 0.02; Ir(s) 1.57 -5.11 0.05; Ir(s) -1.20 -7.85 0.09; Ir(s) -1.26 -5.09 0.04"}}, "notes": ["Whatever has over nine atoms other than H is in a wider cell than the rest. Each energy is taken against its own cell's clean slab."], "run_times": ["a search for a fragment's poses with the learned potential PET-MAD (139 atoms): 1,289 s on 16 vCPUs (AMD EPYC).", "a search for a step's saddles with the learned potential PET-MAD (145 atoms): 2,336 s on 16 vCPUs (AMD EPYC).", "rev-vdW-DF2 search for a saddle and its ends in our DFT code, with the learned potential PET-MAD choosing the steps (145 atoms): 2,533 s on 16 vCPUs (AMD EPYC).", "rev-vdW-DF2 relaxation of a slab in our DFT code (125 atoms): 186 s on 16 vCPUs (Intel Xeon).", "a run of our DFT code that needed more memory, 2 runs (125 to 145 atoms): 282 to 450 s each on 16 vCPUs (AMD EPYC, Intel Xeon).", "rev-vdW-DF2 single point on a slab in our DFT code, with a search for lower electronic states, 2 runs (125 to 145 atoms): 553 to 863 s each on 32 vCPUs (AMD EPYC, Intel Xeon).", "r²SCAN+rVV10 single point on a slab in our DFT code, with a search for lower electronic states, 2 runs (125 to 145 atoms): 405 to 1,091 s each on 16 vCPUs (AMD EPYC, Intel Xeon).", "optB88-vdW single point on a slab in our DFT code, with a search for lower electronic states, 2 runs (125 to 145 atoms): 155 to 180 s each on 16 vCPUs (AMD EPYC).", "RPBE single point on a slab in our DFT code, with a search for lower electronic states, 2 runs (125 to 145 atoms): 168 to 231 s each on 16 vCPUs (AMD EPYC, Intel Xeon).", "rev-vdW-DF2 single point on a slab in our DFT code, with a search for lower electronic states (125 atoms): 291 s on 16 vCPUs (Intel Xeon).", "searches for saddles and their ends with a learned potential, and not DFT (145 atoms): 22 s on one shared H100.", "rev-vdW-DF2 force constants of an adsorbate by finite differences in our DFT code, 4 runs (145 atoms): 2,576 to 4,849 s each on 16 vCPUs (Intel Xeon)."]}